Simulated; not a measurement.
{"formula": "Si3N4", "space_group": "P6_3/m", "property": "band gap under pressure", "method": {"name": "r²SCAN, from cells of slightly less and more volume with the shape and atoms relaxed, at 0 K", "program": "dft", "known_error": "In our tests of r²SCAN on nine mostly stiff crystals without moments, the gap's dE/d ln V was on average 1.0 eV from the measured one and its dE/dP 7 meV per GPa, though a soft crystal's error per GPa can be many times that."}, "notes": ["The remaining notes are on the crystal's structure and ground state.", "The gap in r²SCAN is typically 20 to 30% too narrow, by our tests."], "values": {"gap_slope_with_pressure_meV_per_GPa": 14.8, "gap_slope_with_log_volume_eV": -3.78, "least_direct_gap_slope_with_log_volume_eV": -3.99, "hydrostatic_bulk_modulus_GPa": 255}, "measured": ["The measured bulk modulus is 270 GPa (quoted by Xu et al., Physical Review B, 2011).", "Crystals usually soften as they warm, so a modulus that is measured at room temperature tends to lie below the true one at 0 K.", "Measured: bulk modulus 234 GPa (β, ceramic, hot-pressed, textured).", "Measured: bulk modulus 270 GPa (equation of state).", "Measured: bulk modulus 236 GPa (β)."], "structure": {"cell": {"a": 7.606, "c": 2.906}, "sites": [["Si", "6h", 0.1754, 0.406, 0.25], ["N", "2c", "1/3", "2/3", 0.25], ["N", "6h", 0.3303, 0.2991, 0.25]], "relaxed_in": "r²SCAN", "starting_structure": "a measured one from the Crystallography Open Database"}, "ground_state": {"method": "r²SCAN", "program": "dft", "energy_above_hull_meV_per_atom": 0, "band_gap_eV": 4.99, "magnetic_order": "none"}, "notes_on_the_results": {"notes": ["With 2% less and more volume (steps of 0.02 in ln V), and the shape and atoms relaxed, the pressure changes by +5.29 and −4.90 GPa, which is a bulk modulus of 255 GPa. Each 1% of volume changes a by 0.34% and c by 0.31%.", "The r²SCAN gap changes by +75 meV when squeezed and by −76 meV when stretched, so dE/d ln V is −3.78 eV and dE/dP is 14.8 meV per GPa.", "The least direct gap changes by +79 meV when squeezed and by −80 meV when stretched, so its dE/d ln V is −3.99 eV and its dE/dP is 15.7 meV per GPa."]}, "run_times": {"this_property": ["r²SCAN relaxation in a fixed cell, 5 runs (14 atoms, 325 k-points): from 7 s (2 steps) to 20 s (5 steps) on 16 vCPUs, summing to 69 s.", "r²SCAN single point with band energies, 3 runs (14 atoms, 72 k-points, bands at 38 k-points): 3 to 4 s each on 4 vCPUs (AMD EPYC), summing to 11 s.", "Together these used 19 vCPU-minutes."]}}